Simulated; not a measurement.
{"formula": "GaSb", "space_group": "F-43m", "property": "a dopant's or impurity's charge states, levels and formation energy", "of": {"defect": "interstitial Ar"}, "series": ["Guests between the atoms in GaSb (F-43m)", "Ar between the atoms in different crystals"], "results": {"r²SCAN+rVV10": {"method": {"name": "r²SCAN+rVV10 supercell at one k-point, searched from several starting structures in PBEsol, corrected for its size, and set against HSE06's band edges, with the energies of the states that are stable or nearly so from a larger supercell of 128 atoms at four k-points", "program": "VASP 6.6.1 for the supercells and the alignment of the band edges, and our DFT code for the host's permittivities, gap in HSE06 and competing phases, with our own scripts for the search, the relaxations and the size correction", "known_error": "As it's run here, against 10 measured levels of interstitials (all in Si or Ge), this method was 0.08 eV off on average, or 7% of the gap (18% at worst), where guessing mid-gap is 27% off. Any that it didn't find in the gap (2) count as at its edge. That passed our mark. The tests of the method as it's run here weren't blind: the calculation, and our rules for which values count, were refined after results on those cases had been seen, though nothing was fitted to them. Formation energies were checked only for 8 interstitial 3d metals in Si, and were 0.43 eV (16%) from measured ones on average, and mostly too low.", "formation_energies": "They are VASP's, all lowered by 0.04 eV, which is our DFT code's difference from it on single points at a charge of 0, each with its own elements. That is because VASP's PAW files here are lighter."}, "values": {"host_band_gap_in_HSE06_eV": 0.88, "stable_charges": [0], "transition_levels": [], "formation_energy_with_fermi_level_at_valence_band_top_eV": {"0": 3.17}, "formation_energy_with_fermi_level_in_mid_gap_eV": 3.17, "growth_for_these_energies": {"favours_the_defect": "most", "chemical_potentials_from_elements_at_0_K_eV": {"Ar": 0.0}, "in_equilibrium_with": ["elemental Ar"]}}, "bader_charges": {"method": "Bader's partition of r²SCAN+rVV10's density in our DFT code, on VASP's structures and spins, in units of e. They are usually much smaller than formal charges.", "by_the_cell's_charge": {"0": {"guest": -0.18, "nearest_neighbours": [{"element": "Ga", "count": 4, "mean_charge": 0.4, "in_the_perfect_crystal": 0.37}, {"element": "Sb", "count": 6, "mean_charge": -0.36, "in_the_perfect_crystal": -0.37}]}}}, "second_code": {"method": "Our DFT code repeated the stable states in r²SCAN+rVV10 as single points on VASP's structures and spins, with its own PAW files and its own energies of the elements. It then searched each for a lower electronic state, with the spin free and the atoms held. The structures, the band edges, any change in a larger supercell and any hydrogen-like estimate are taken from the first calculation, so those aren't checked.", "formation_energy_from_the_elements_in_mid_gap": {"VASP_eV": 3.21, "dft_eV": 3.17, "difference_as_percent": -1.2}, "search_by_charge": {"0": "It found no state more than 0.05 eV lower."}}}, "HSE06": {"method": {"name": "HSE06 supercell at one k-point, with the atoms relaxed from where r²SCAN+rVV10 left them after a search in PBEsol, and corrected for its size, with r²SCAN+rVV10's changes of energy in a larger supercell of 128 atoms at four k-points", "program": "Our DFT code, after the semilocal runs in VASP 6.6.1, with our own scripts for the search, the relaxations and the size correction", "known_error": "As it's run here, against 9 measured levels of interstitials (all in Si or Ge), this method was 0.13 eV off on average, or 12% of the gap (28% at worst), where guessing mid-gap is 26% off. Any that it didn't find in the gap (2) count as at its edge. That missed our pass mark, since it lacked over a fifth of the levels. It gave no value for 1 more. The tests of the method as it's run here weren't blind: the calculation, and our rules for which values count, were refined after results on those cases had been seen, though nothing was fitted to them."}, "values": {"host_band_gap_eV": 0.88, "stable_charges": [0], "transition_levels": []}}, "DD-RSH-CAM": {"method": {"name": "DD-RSH-CAM supercell at one k-point, with the atoms relaxed from where r²SCAN+rVV10 left them after a search in PBEsol, and corrected for its size, with r²SCAN+rVV10's changes of energy in a larger supercell of 128 atoms at four k-points", "program": "Our DFT code, after the semilocal runs in VASP 6.6.1, with our own scripts for the search, the relaxations and the size correction", "known_error": "As it's run here, against 9 measured levels of interstitials (all in Si or Ge), this method was 0.23 eV off on average, or 20% of the gap (54% at worst), and mostly too high, where guessing mid-gap is 26% off. Any that it didn't find in the gap (2) count as at its edge. That missed our pass mark, since it lacked over a fifth of the levels. It gave no value for 1 more. The tests of the method as it's run here weren't blind: the calculation, and our rules for which values count, were refined after results on those cases had been seen, though nothing was fitted to them."}, "values": {"host_band_gap_eV": 1.01, "stable_charges": [0], "transition_levels": []}}}, "agreement": "The functionals r²SCAN+rVV10, HSE06 and DD-RSH-CAM agree that this defect stays neutral, with no donor or acceptor level. These results aren't independent: the hybrids start from r²SCAN+rVV10's structures and spins, or from each other's, and try no other charge, and r²SCAN+rVV10 takes HSE06's band edges.", "formation_energy_from_the_elements_in_mid_gap": {"about": "The guest comes from its element at 0 K, and any atom that it replaces returns to its own, so no compound limits their chemical potentials. The Fermi level is in the middle of HSE06's gap, and each method has its own lowest charge there. The elements have r²SCAN's structures and magnetic orders in each method, but for weak moments and moves worth under 0.05 eV, and any change that r²SCAN found in a larger supercell is added in each. Unless it's noted otherwise, the r²SCAN and rev-vdW-DF2 values are VASP's, shifted by our DFT code's difference from it on single points in r²SCAN. The HSE06 value comes from the same code and supercells as its levels, with no dispersion forces. The rev-vdW-DF2 value comes from single points in VASP on r²SCAN's structures and spins, at each charge within 0.5 eV of the lowest in r²SCAN. HSE06's and rev-vdW-DF2's formation energies haven't been checked against measurements.", "r²SCAN+rVV10": {"program": "VASP, shifted towards our DFT code", "charge": 0, "energy_eV": 3.17}, "HSE06": {"program": "our DFT code", "charge": 0, "energy_eV": 3.54, "by_charge_with_fermi_level_at_valence_band_top_eV": {"0": 3.54}}, "rev-vdW-DF2": {"program": "VASP, shifted towards our DFT code", "charge": 0, "energy_eV": 3.06}, "agreement": {"on_the_sign": "they agree", "spread_eV": 0.48, "spread_as_percent_of_the_mean_size": 15}}, "explaining_quantities": {"about": "These are for the first supercell, and the charges that came out stable, except those whose energy is only an estimate. Each functional relaxes from the last one's structure, and stops once it's predicted to gain under 8 meV more (16 in r²SCAN, after its first step), so distances may be a few hundredths of an Å off its own minimum, or still the last one's. One k-point can split bonds that should be equal, by as much as 6% for a soft centre in a narrow gap, and so a splitting of that size doesn't show a real distortion. A guest's move off its site may be false too. Orbitals are Kohn–Sham ones at the supercell's one k-point, which misses the band edges, and count from that functional's own valence-band top with no correction for the cell's charge, so they aren't transition levels. The nearest atoms needn't all be bonded.", "host_band_edges_on_r²SCAN+rVV10's_structure_with_the_mean_potentials_aligned": {"r²SCAN+rVV10": {"valence_band_top_eV": 0.0, "conduction_band_bottom_eV": 0.5}, "HSE06": {"valence_band_top_eV": -0.2, "conduction_band_bottom_eV": 0.67}}, "host_static_permittivity_in_r²SCAN_principal_values": [16.3, 16.3, 16.3], "r²SCAN+rVV10": {"moments_and_shares": "within VASP's atomic spheres", "by_charge": {"0": {"no_atom_moved_in_this_functional": true, "nearest_atoms_Å": {"Ga": [2.77, 2.78, 2.78, 2.78], "Sb": [3.12, 3.12, 3.12, 3.12, 3.13, 3.13]}, "largest_move_of_a_host_atom_Å": 0.15, "the_cell's_moment_μB": 0, "highest_filled_orbital": {"eV": -0.12, "percent_on_the_guest": 0}, "lowest_empty_orbital": {"eV": 1.2, "percent_on_the_guest": 0}}}}, "HSE06": {"moments_and_shares": "Hirshfeld's and Voronoi's, in our DFT code", "by_charge": {"0": {"no_atom_moved_in_this_functional": true, "nearest_atoms_Å": {"Ga": [2.77, 2.78, 2.78, 2.78], "Sb": [3.12, 3.12, 3.12, 3.12, 3.13, 3.13]}, "largest_move_of_a_host_atom_Å": 0.15, "the_cell's_moment_μB": 0, "highest_filled_orbital": {"eV": -0.18, "percent_on_the_guest": 0}, "lowest_empty_orbital": {"eV": 1.61, "percent_on_the_guest": 0}}}}, "DD-RSH-CAM": {"moments_and_shares": "Hirshfeld's and Voronoi's, in our DFT code", "by_charge": {"0": {"no_atom_moved_in_this_functional": true, "nearest_atoms_Å": {"Ga": [2.77, 2.78, 2.78, 2.78], "Sb": [3.12, 3.12, 3.12, 3.12, 3.13, 3.13]}, "largest_move_of_a_host_atom_Å": 0.15, "the_cell's_moment_μB": 0, "highest_filled_orbital": {"eV": -0.16, "percent_on_the_guest": 0}, "lowest_empty_orbital": {"eV": 1.62, "percent_on_the_guest": 0}}}}}, "structure": {"host": {"relaxed_in": "r²SCAN+rVV10", "relaxed_by": "our DFT code", "cell": {"a": 6.105}, "sites": [["Ga", "4a", 0, 0, 0], ["Sb", "4c", 0.25, 0.25, 0.25]], "starting_structure": "a calculated one from the Materials Project"}, "defect_in_r²SCAN+rVV10": {"supercell_vectors_Å": [[9.157, 0.0, -9.157], [0.0, 9.157, -9.157], [9.157, 9.157, 0.0]], "the_16_nearest_atoms_from_the_guest_by_charge_Å": {"0": [["Ga", -1.6, -1.59, 1.61], ["Ga", 1.59, -1.62, -1.6], ["Ga", -1.6, 1.61, -1.61], ["Ga", 1.62, 1.6, 1.6], ["Sb", 0.01, 3.12, 0.0], ["Sb", -3.12, -0.01, -0.01], ["Sb", -0.01, -0.02, -3.12], ["Sb", 3.12, -0.03, 0.0], ["Sb", -0.01, -3.13, 0.01], ["Sb", 0.03, -0.02, 3.13], ["Ga", -1.53, 4.57, 1.53], ["Ga", 1.55, 4.57, -1.54], ["Ga", -1.52, 1.5, 4.6], ["Ga", 1.53, 1.5, -4.6], ["Ga", -4.58, -1.56, -1.53], ["Ga", -4.6, 1.51, 1.53]]}}}, "notes": {"on all the methods": ["Charges from +2 to −2 were calculated, in a supercell of 54 atoms whose images lie 12.9 Å apart. There, at one mean-value k-point, away from Γ, VASP relaxed 36 defect structures with PBEsol, and then, with r²SCAN+rVV10, the best at each charge that the defect held. A relaxation stops, often at its first step in the second functional, once it is predicted to gain under 4 meV more in the first or 8 meV in the second (16 after its first step), and that gain is counted. One that runs out of steps may have up to 50 meV left. The size correction (after Kumagai and Oba) uses a static permittivity of 16.3. Across a direct gap of only 0.53 eV that permittivity may be too large, and so the correction too small. Of the structures in PBEsol, 24 began from random places, at a charge of 0. An earlier best structure at each such charge was also relaxed further in PBEsol, towards a tolerance of 0.2 meV. Where PBEsol left other forms near the best there, the lowest few were relaxed in r²SCAN+rVV10 too. That stage found no clearly lower state that is counted.", "At a charge of 0, it has 4 Ga at 2.78 Å and 6 Sb at 3.12 Å.", "Only its likeliest places and some random ones were calculated, so a lower one may have been missed.", "A guest that takes a host atom's site, and leaves that atom between the others, can count as this defect too, but the search often misses such forms. The values aren't compared with those of the two as separate defects, which may cost less.", "Only the nearest neighbours are listed, so longer bonds may be left out.", "Every value leaves out spin–orbit coupling, which in r²SCAN+rVV10 narrows the host's gap by 0.22 eV (42%).", "The host was relaxed with its symmetry kept. On a coarser k-mesh that both codes took, VASP's gap with the supercell's PAW files differs from our DFT code's in HSE06 by +0.007 eV (+0.8%), and in DD-RSH-CAM by +0.060 eV (+5.9%). The conduction-band bottom is set by our DFT code's gap, so depths below it from VASP's cells would change by as much against VASP's own.", "DD-RSH-CAM's share of exact exchange comes from the electronic permittivity in r²SCAN, and wasn't made self-consistent. Fitted to the screening in the random-phase approximation on r²SCAN's bands, its inverse range is 1.16 Å⁻¹.", "The search can still miss a lower structure. In 91 settled defects of a random sample, twelve further random starting structures at each charge that they held lowered the least energy at some Fermi level by over 0.1 eV in 11, in r²SCAN's first supercell. The median of those falls was 0.4 eV (17% of the gap), and the largest 1.9 eV. Counting unstable charges too, 27 of 424 states fell by over 0.1 eV. This record's search had one more round than was tested there, and how often that still misses a structure wasn't measured.", "To scale any error here, 0.1 eV is 11% of this crystal's gap in HSE06. The tests and other runs of ours that the methods' notes cite mostly used earlier builds of the programs."], "on r²SCAN+rVV10": ["Aligned by the mean electrostatic potential, HSE06's valence-band top lies 0.20 eV below r²SCAN+rVV10's, and its conduction-band bottom 0.18 eV above r²SCAN+rVV10's, whose gap is 0.50 eV with the supercell's settings. Unless it is said below, a deep level stays put while those edges move, so its depth changes by that edge's shift.", "With r²SCAN+rVV10, VASP also relaxed the states that are stable or nearly so in a larger supercell, of 128 atoms whose images lie 17.3 Å apart, and corrected them likewise. That changed their energies by −0.07 eV at 0. In that cell they and the perfect crystal were last relaxed with four k-points in place of one, which by itself changed their energies by up to 0.01 eV. The results include those changes, while the structures are the first cell's. Any other charge takes the change of the nearest one that was repeated. Counting from the valence-band top, the first cell alone gave no level in the gap.", "The defect is neutral at every Fermi level, with no level in the gap.", "The chemical potentials rest on energies at 0 K in r²SCAN+rVV10, by our DFT code, of the elements, the host and any competing phases, each relaxed within its symmetry and searched for lower magnetic states in small cells. Those phases were picked from lists of known and predicted crystals by earlier calculations and learned potentials' estimates, so one may have been missed. Unmeasured cells that seem to be only the host with a little of the guest weren't counted."], "on HSE06": ["Our DFT code then relaxed the perfect cell and one of the defect's structures in HSE06, on the same lattice but without dispersion forces. The perfect cell's atoms hardly moved. The valence-band top is the perfect cell's highest level, moved by HSE06's step from its k-point to the true top, and the gap of 0.9 eV is HSE06's by our DFT code.", "At each structure's end our DFT code searched for a lower electronic state, with the net spin free. The atoms were held in that search, so it can miss a state that is lower only once they have moved. For the states that count it found none more than 0.03 eV lower.", "With r²SCAN+rVV10, VASP also relaxed the states that are stable or nearly so in a larger supercell, of 128 atoms whose images lie 17.3 Å apart, and corrected them likewise. That changed their energies by −0.07 eV at 0. In that cell they and the perfect crystal were last relaxed with four k-points in place of one, which by itself changed their energies by up to 0.01 eV. HSE06 wasn't run in that cell, and its energies at those charges are given the same changes. Any other charge takes the change of the nearest one that was repeated.", "The defect is neutral at every Fermi level, with no level found in the gap. No positive state was found to be stable in the gap. No negative state was found to be stable in the gap.", "Counting from the valence-band top, the study from r²SCAN+rVV10's energies, in the same gap, has no level in the gap.", "The defect's own relaxation in HSE06 gained 0.00 eV at 0."], "on DD-RSH-CAM": ["Our DFT code then relaxed the perfect cell and one of the defect's structures in DD-RSH-CAM, on the same lattice but without dispersion forces. The perfect cell's atoms hardly moved. The valence-band top is the perfect cell's highest level, moved by DD-RSH-CAM's step from its k-point to the true top, and the gap of 1.0 eV is DD-RSH-CAM's by our DFT code. DD-RSH-CAM's share of exact exchange falls from 100% at short range to 7% at long range, which is the inverse of the crystal's electronic permittivity, and is half way between at 0.4 Å.", "At each structure's end our DFT code searched for a lower electronic state, with the net spin free. The atoms were held in that search, so it can miss a state that is lower only once they have moved. For the states that count it found none more than 0.03 eV lower.", "With r²SCAN+rVV10, VASP also relaxed the states that are stable or nearly so in a larger supercell, of 128 atoms whose images lie 17.3 Å apart, and corrected them likewise. That changed their energies by −0.07 eV at 0. In that cell they and the perfect crystal were last relaxed with four k-points in place of one, which by itself changed their energies by up to 0.01 eV. DD-RSH-CAM wasn't run in that cell, and its energies at those charges are given the same changes. Any other charge takes the change of the nearest one that was repeated.", "The defect is neutral at every Fermi level, with no level found in the gap. No positive state was found to be stable in the gap. No negative state was found to be stable in the gap.", "Counting from the valence-band top, the study from r²SCAN+rVV10's energies, in HSE06's gap of 0.9 eV, has no level in the gap.", "The defect's own relaxation in DD-RSH-CAM gained 0.00 eV at 0."]}, "run_times": ["HSE06 single point, with a search for lower states, in our DFT code (54 atoms): 240 s on 8 vCPUs (AMD EPYC).", "HSE06 relaxation, with a search for lower states, in our DFT code, 2 runs (54 to 55 atoms): 293 to 435 s each on 8 vCPUs (Intel Xeon).", "HSE06 band edges of the host in our DFT code (2 atoms): 5 s on 16 vCPUs (Intel Xeon).", "DD-RSH-CAM single point, with a search for lower states, in our DFT code (54 atoms): 286 s on 8 vCPUs (AMD EPYC).", "DD-RSH-CAM relaxation, with a search for lower states, in our DFT code, 2 runs (54 to 55 atoms): 161 to 843 s each on 8 vCPUs (Intel Xeon).", "DD-RSH-CAM band edges of the host in our DFT code (2 atoms): 6 s on 16 vCPUs (Intel Xeon).", "HSE06 single point of a reference in our DFT code (1 atoms): 5 s on 8 vCPUs (AMD EPYC).", "r²SCAN+rVV10 single point, with a search for lower states, in our DFT code, 2 runs (54 to 55 atoms): 44 to 54 s each on 8 vCPUs (AMD EPYC).", "r²SCAN+rVV10 single point of a reference in our DFT code (1 atoms): 6 s on 8 vCPUs (Intel Xeon)."]}